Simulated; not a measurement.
{"formula": "Ba2Pd6ZnIn", "space_group": "R-3", "property": "orbital make-up of the electronic states", "method": {"name": "r²SCAN, with Löwdin's projections of the states", "program": "our DFT code", "known_error": "In our tests on 61 crystals, our DFT code and VASP agreed within 0.05 eV on a centre and 1 point on a share nine times in ten, but another choice of orbitals often changes a share by 10 to 60% of itself, and typically moves a centre by 0.1 eV, or by 0.3 for an early metal's d and 0.7 for a metal's p."}, "notes": ["Our DFT code projects the states on free atoms' orbitals, made orthogonal by Löwdin's method, and our own script averages over energy, so counts and shares are approximate.", "A shell's centre is the mean energy of the middle 80% of its filled states, over all its element's atoms, and its marks are the means around their 10% and 90% points. Its count includes its share of the bonds, so a formally empty shell has one too.", "In our tests against measurement (in arXiv:1505.05245 and arXiv:2007.11150), r²SCAN put the d states of Zn and Cd 1.6 to 3.2 eV too high.", "Energies are from the Fermi level, and states are counted down to −12 eV, or −17 for Ba 5p, Zn 3d, In 5s and In 5p. A shell may have gaps between its marks, so its centre is a mean and needn't be a level. Weight in a distant band can pull a mark far out, and the centre too.", "Densities of states are of both spins, and are converged to about 5%, except beside narrow peaks and in dips. Those at the Fermi level are averaged over about 0.1 eV, so beside a steep edge they take in its tail.", "The rest of the states lies in shells that aren't named, such as most elements' outer s, or in no orbital, as between the atoms. Most metals' empty p shells aren't projected on, so their neighbours' counts and shares take in part of that weight.", "The empty d shell of Ba is projected on for the shares, and not for the counts.", "The d shell of Ba is wide enough to take in part of the neighbours' states, so its weight at the Fermi level can be too high.", "These states are calculated without spin–orbit coupling, which would split Ba 5p and In 5p."], "values": {"filled_shells": {"Ba 5p": {"electrons_per_atom": 6.0, "centre_eV": -13.89, "lower_mark_eV": -14.1, "upper_mark_eV": -13.5}, "Pd 4d": {"electrons_per_atom": 9.5, "centre_eV": -2.63, "lower_mark_eV": -4.1, "upper_mark_eV": -1.2}, "Zn 3d": {"electrons_per_atom": 10.0, "centre_eV": -7.18, "lower_mark_eV": -7.3, "upper_mark_eV": -6.8}, "In 5s": {"electrons_per_atom": 1.3, "centre_eV": -5.9, "lower_mark_eV": -6.9, "upper_mark_eV": -1.8}, "In 5p": {"electrons_per_atom": 2.3, "centre_eV": -2.49, "lower_mark_eV": -4.7, "upper_mark_eV": -0.3}}, "states_at_the_fermi_level_per_eV_per_atom": 0.41, "mean_states_per_eV_per_atom_in_ranges_from_the_fermi_level": {"−1.5 to 0 eV": 0.72, "−0.3 to 0 eV": 0.44, "0 to 0.3 eV": 0.32, "0 to 1.5 eV": 0.43}, "shares_at_the_fermi_level_percent": {"Pd 4d": 41, "In 5p": 17, "Ba 5d": 15, "In 5s": 2, "the rest": 24}, "states_at_the_fermi_level_per_eV_per_atom_of_its_element": {"Ba 5d": 0.31, "Pd 4d": 0.28, "Zn 3d": 0.014, "In 5s": 0.081, "In 5p": 0.69}}, "structure": {"cell": {"a": 6.833, "c": 16.452}, "sites": [["Ba", "6c", 0, 0, 0.1996], ["Pd", "18f", 0.054, 0.2575, 0.6312], ["Zn", "3a", 0, 0, 0], ["In", "3b", 0, 0, 0.5]], "relaxed_in": "r²SCAN", "starting_structure": "a calculated one from the Alexandria database"}, "ground_state": {"method": "r²SCAN", "program": "our DFT code", "energy_above_hull_meV_per_atom": 80, "magnetic_order": "none"}, "notes_on_the_results": {"notes": ["Within 1.5 eV of the Fermi level the density of states, per eV and atom and averaged over about 0.1 eV, is highest (1.75) at the lower end of that range. Within 1.5 eV of the Fermi level it is lowest (0.21) at +0.35 eV."]}, "run_times": {"this_property": ["Our DFT code, r²SCAN single point with density of states, 2 runs (10 atoms, 7×7×7 k-mesh, 12×12×12 k-mesh for the density of states): 24 to 88 s each on 16 vCPUs.", "Of these, the runs added for the analysis of the shells (methods run: r²SCAN) used 6.4 vCPU-minutes.", "Of these, the runs added for the analysis of the Fermi level (methods run: r²SCAN) used 23 vCPU-minutes.", "A calculation may also rest on runs that weren't added for it."]}}